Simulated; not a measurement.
{"material": "amorphous La₄₇Ga₂₉W₁₄Si₁₀ oxide", "family": "optical oxide films and glasses", "design": {"base": "La", "second": "Ga", "second_percent": 29, "third": "W", "third_percent": 14, "fourth": "Si", "fourth_percent": 10}, "nominal_atomic_percent": {"Ga": 10.51, "La": 17.03, "O": 63.77, "Si": 3.62, "W": 5.07}, "method": "One cell of this glass, which learned potentials quenched from the melt and DFT then relaxed. One cell's values scatter about the glass's. Springs kept the hot anions from pairing. So fast a quench leaves more disorder than a real glass has, and the composition may really crystallise or unmix. VASP then calculated the cells in r²SCAN+rVV10 at one k-point, without spin. A cell counts as relaxed if no force is over 0.15 eV/Å. A learned potential proposes how the ions follow a strain or a field, and directions in which it slides are pinned. That can leave one cell's modulus a fifth too high. The moduli are Voigt's averages, an upper bound. Neighbours are counted within 1.32 times the cation's usual distance to its three nearest anions, and their means are over the cations. The mean bond length averages each kind of bond's median. The formation energy is from the elements' crystals and molecules, whose runs had their own cutoff and k-meshes, with no correction. The electrons' responses are plain r²SCAN's. The spectrum is of independent electrons on a finer mesh, with the empty bands raised by HSE06's shift. Tauc's line is fitted where α is 30,000 to 200,000 per cm, and no gap is given where it ends well below the cells' lowest transitions. The index is at 633 nm, from ε∞ in a finite field, with that spectrum's dispersion.", "check_against_measurements": {"summary": "Against measurements on dense films and bulk glasses of oxides and oxynitrides, this method's mean error, and its root-mean-square error in a change, were: density 1% low and 5% (45 cases); Young's modulus 18% low and 21% (29 cases); index 1% high and 3% (34 cases); dielectric constant κ 3% low and 37% (76 cases); Tauc gap 13% low and 23% (31 cases, and 1 with no value). Over amorphous materials of all sorts, they were 1% high and 2% for 50 bond lengths, and 1% high and 13% for 53 coordination numbers. No formation energy or thermal conductivity was compared.", "properties": {"density": {"bar": "met", "least_change_taken_as_resolved": "12%"}, "Young's modulus": {"bar": "missed, with an error in a change of 21% (23% among films), against a bar of 11% and 64% for predicting no change", "least_change_taken_as_resolved": "26%"}, "refractive index": {"bar": "missed, with an error in a change of 4.1% among films, against a bar of 3.5% and 19% for predicting no change", "least_change_taken_as_resolved": "7%"}, "dielectric constant κ": {"bar": "missed, with an error in a change of 37% (45% among films), against a bar of 15% and 90% for predicting no change", "least_change_taken_as_resolved": "57%"}, "Tauc gap": {"bar": "missed, with an error in a change of 23%, against a bar of 9% and 39% for predicting no change", "least_change_taken_as_resolved": "26%"}, "mean bond length": {"bar": "missed, with an error in a change of 2.7% among films, against a bar of 2% and 22% for predicting no change", "least_change_taken_as_resolved": "4%"}, "mean coordination number": {"bar": "missed, with an error in a change of 13% (15% among films), against a bar of 10% and 69% for predicting no change", "least_change_taken_as_resolved": "17%"}}}, "known_limit": "In the comparison with measurements, five of nine films with much La or Zr had a calculated κ of 1.6 to 1.8 times the measured one, though two of LaLuO₃ had a third too little. So a rise in κ that comes from adding either may not be real.", "atoms_in_the_cell": {"Ga": 10, "La": 16, "O": 62, "Si": 4, "W": 5}, "density_g_per_cm3": 5.832, "youngs_modulus_gpa": 82.526, "mean_coordination": 5.886, "mean_bond_length_angstrom": 2.233, "formation_energy_ev_per_atom": -2.988, "bulk_modulus_gpa": 76.015, "shear_modulus_gpa": 31.282, "failures": [], "structure_from_the_learned_potential": {"cubic_cell_side_angstrom": 11.274, "positions_angstrom": {"Ga": [[11.192, 5.644, 11.036], [4.601, 6.041, 8.251], [9.764, 4.07, 1.426], [2.456, 7.72, 6.524], [9.904, 0.761, 2.824], [1.166, 5.567, 8.37], [3.869, 2.207, 4.545], [4.616, 11.006, 11.012], [10.467, 0.212, 10.885], [4.515, 5.733, 0.411]], "La": [[8.427, 8.678, 4.632], [6.22, 9.622, 7.867], [10.035, 8.458, 8.415], [6.424, 3.036, 6.538], [7.925, 5.469, 9.508], [4.717, 10.363, 4.692], [6.369, 8.276, 11.222], [2.231, 2.665, 10.015], [5.649, 6.338, 4.813], [1.791, 0.795, 1.629], [10.154, 8.494, 1.099], [2.517, 8.386, 9.88], [7.157, 2.679, 3.083], [0.492, 2.125, 5.665], [0.822, 5.915, 3.739], [0.728, 9.759, 4.475]], "O": [[9.897, 6.13, 8.554], [10.948, 5.522, 1.64], [8.26, 1.928, 5.185], [6.093, 8.576, 5.822], [0.718, 1.138, 10.693], [7.577, 8.006, 9.204], [1.042, 7.574, 5.289], [4.37, 11.135, 7.1], [1.363, 4.986, 10.076], [2.186, 10.336, 8.68], [5.519, 1.442, 4.536], [1.731, 4.111, 5.301], [4.376, 8.141, 3.181], [2.766, 5.171, 2.663], [9.49, 11.017, 4.596], [9.946, 1.253, 7.207], [5.919, 6.112, 1.522], [10.347, 8.455, 3.385], [1.528, 7.94, 2.311], [3.347, 6.182, 5.624], [3.718, 7.436, 0.589], [5.659, 10.554, 1.265], [8.708, 9.883, 6.821], [5.913, 5.415, 7.215], [10.273, 4.69, 5.031], [1.216, 7.36, 7.995], [7.076, 3.09, 9.121], [2.928, 4.864, 7.783], [7.56, 6.929, 3.294], [2.707, 0.965, 5.216], [7.121, 0.62, 7.134], [9.725, 4.443, 10.858], [10.683, 10.978, 1.44], [6.27, 0.41, 9.997], [9.361, 6.992, 6.219], [5.271, 6.003, 9.998], [6.766, 10.047, 3.589], [9.663, 2.575, 2.428], [4.163, 3.582, 5.794], [2.779, 9.486, 5.967], [1.585, 3.113, 1.169], [8.082, 4.633, 2.034], [0.114, 4.455, 7.369], [8.229, 6.792, 0.587], [6.579, 4.299, 4.623], [8.44, 4.345, 7.178], [0.141, 7.438, 10.664], [3.851, 7.676, 7.953], [2.783, 10.211, 3.087], [2.899, 9.866, 0.584], [8.013, 0.571, 2.205], [3.841, 4.085, 0.521], [3.584, 1.178, 11.129], [6.689, 2.566, 0.566], [2.188, 1.681, 7.723], [7.948, 9.394, 1.288], [0.363, 0.948, 3.638], [0.772, 11.047, 6.449], [4.802, 9.505, 9.937], [8.983, 1.331, 10.55], [10.138, 9.876, 10.158], [3.481, 2.573, 2.787]], "Si": [[7.101, 10.517, 2.088], [2.887, 3.802, 1.853], [2.999, 4.657, 6.111], [7.512, 6.124, 1.903]], "W": [[7.279, 1.833, 10.376], [8.717, 0.474, 6.236], [2.511, 11.236, 7.17], [9.831, 5.297, 6.668], [3.104, 8.664, 2.03]]}}, "structure_relaxed_by_dft": {"cubic_cell_side_angstrom": 11.207, "positions_angstrom": {"Ga": [[11.166, 5.628, 11.018], [4.554, 5.968, 8.222], [9.748, 4.011, 1.423], [2.43, 7.668, 6.479], [9.847, 0.731, 2.822], [0.988, 5.574, 8.347], [3.831, 2.194, 4.524], [4.548, 10.934, 10.931], [10.377, 0.256, 10.803], [4.478, 5.671, 0.449]], "La": [[8.399, 8.619, 4.625], [6.179, 9.543, 7.825], [9.999, 8.435, 8.364], [6.384, 3.033, 6.515], [7.924, 5.45, 9.446], [4.704, 10.307, 4.648], [6.312, 8.186, 11.147], [2.208, 2.705, 9.91], [5.608, 6.313, 4.775], [1.767, 0.822, 1.579], [10.086, 8.45, 1.095], [2.499, 8.3, 9.808], [7.11, 2.649, 3.068], [0.469, 2.113, 5.631], [0.86, 5.885, 3.714], [0.757, 9.733, 4.409]], "O": [[10.047, 6.031, 8.477], [10.869, 5.526, 1.672], [8.253, 1.956, 5.191], [6.059, 8.522, 5.785], [0.675, 1.218, 10.626], [7.59, 7.889, 9.145], [0.968, 7.515, 5.285], [4.355, 11.05, 7.069], [1.411, 5.029, 10.039], [2.169, 10.284, 8.656], [5.495, 1.428, 4.513], [1.745, 4.049, 5.199], [4.385, 8.111, 3.164], [2.832, 5.195, 2.578], [9.439, 10.966, 4.59], [9.91, 1.258, 7.236], [5.874, 6.063, 1.569], [10.288, 8.441, 3.36], [1.532, 7.912, 2.326], [3.298, 6.132, 5.565], [3.712, 7.403, 0.589], [5.584, 10.489, 1.28], [8.672, 9.827, 6.809], [5.873, 5.374, 7.163], [10.202, 4.632, 4.944], [1.201, 7.365, 7.95], [6.939, 3.126, 9.098], [2.868, 4.842, 7.753], [7.582, 6.86, 3.286], [2.687, 0.92, 5.19], [7.077, 0.632, 7.123], [9.72, 4.404, 10.786], [10.633, 10.9, 1.422], [6.179, 0.405, 9.915], [9.236, 6.924, 6.226], [5.263, 5.968, 9.965], [6.759, 9.992, 3.576], [9.626, 2.549, 2.471], [4.127, 3.53, 5.815], [2.768, 9.426, 5.914], [1.522, 3.153, 1.187], [8.04, 4.557, 1.982], [0.15, 4.342, 7.246], [8.177, 6.718, 0.558], [6.508, 4.274, 4.568], [8.407, 4.29, 7.159], [0.154, 7.425, 10.606], [3.843, 7.626, 7.892], [2.806, 10.197, 3.036], [2.873, 9.823, 0.542], [7.974, 0.564, 2.145], [3.815, 4.008, 0.459], [3.537, 1.2, 11.02], [6.552, 2.529, 0.607], [2.167, 1.685, 7.671], [7.879, 9.318, 1.253], [0.394, 0.926, 3.606], [0.745, 10.948, 6.424], [4.784, 9.415, 9.866], [8.882, 1.367, 10.497], [10.055, 9.841, 10.088], [3.462, 2.558, 2.757]], "Si": [[7.048, 10.449, 2.06], [2.88, 3.786, 1.817], [2.958, 4.614, 6.095], [7.482, 6.054, 1.896]], "W": [[7.165, 1.84, 10.333], [8.68, 0.491, 6.241], [2.494, 11.164, 7.128], [9.792, 5.23, 6.588], [3.111, 8.637, 2.005]]}}, "run_times": ["melt and quench on the learned potential PET-MAD-S 1.6 (with VASP's single points, to correct its pressure), 6 runs (97 to 102 atoms): 5,119 to 8,809 s each on 4 vCPUs (AMD EPYC, Intel Xeon).", "r²SCAN+rVV10 relaxation in VASP, 6 runs (97 to 102 atoms): 1,528 to 4,637 s each on 16 vCPUs (AMD EPYC).", "r²SCAN response to a field in VASP, 4 runs (99 to 102 atoms): 4,231 to 8,732 s each on 16 vCPUs (AMD EPYC).", "r²SCAN+rVV10 force constants in VASP, 4 runs (99 to 102 atoms): 2,482 to 5,078 s each on 16 vCPUs (AMD EPYC, Intel Xeon).", "r²SCAN+rVV10 elastic constants in VASP, 6 runs (97 to 102 atoms): 3,405 to 9,690 s each on 16 vCPUs (AMD EPYC).", "HSE06 levels in VASP, 4 runs (99 to 102 atoms): 513 to 1,253 s each on 16 vCPUs (AMD EPYC).", "r²SCAN optical spectrum in VASP, 4 runs (99 to 102 atoms): 1,418 to 2,580 s each on 16 vCPUs (AMD EPYC)."]}